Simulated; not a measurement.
{"formula": "Ti6ZnTe2", "space_group": "P-62m", "property": "optical response and colour of a metal", "method": {"name": "r²SCAN", "program": "dft", "known_error": "In our tests on 21 metals, its reflectance near 633 nm missed the measured one by 4 percentage points in the median, but by 19 to 28 in copper, TiN and AuAl₂, and in an earlier test by 38 in VN."}, "notes": ["The spectrum is that of independent particles, without local fields or spin–orbit coupling. The free electrons' damping isn't calculated, but taken as 0.1 eV. The transitions between bands are smeared by 0.1 eV, and their lifetimes, which would smooth peaks and dips, are left out.", "A reflectance is a flat surface's at normal incidence, and the colour is that of its mirror reflection in daylight. They and ε are means over polarisations. The film is free-standing and has that mean ε, and the sunlight is AM1.5G. The sphere is far smaller than the wavelength, and a value for a range is a mean over photon energy. The dip is the lowest clear local minimum from 390 to 750 nm, and its place is only rough.", "The lowest plasmon is taken as the first energy at which ε₁ rises through zero with an ε₂ under 2, or under 5 if that zero is sharp. The strongest peak of energy loss can lie far higher. Over 8 eV ε₁ often grazes zero, so the plasmon can be many eV wide, and another zero could have counted. Its energy hasn't been tested against measurement."], "structure": {"cell": {"a": 7.074, "c": 3.722}, "sites": [["Ti", "3f", 0.3992, 0, 0], ["Ti", "3g", 0.7621, 0, 0.5], ["Zn", "1a", 0, 0, 0], ["Te", "2d", "1/3", "2/3", 0.5]], "relaxed_in": "r²SCAN", "starting_structure": "a calculated one from the Open Quantum Materials Database"}, "values": {"unscreened_plasma_energy_of_free_electrons_eV": 1.55, "least_unscreened_plasma_energy_over_polarisations_eV": 1.33, "polarisation_of_plasmon_and_onset": "along c", "lowest_plasmon_eV": 17.6, "interband_onset_eV": null, "reflectance_percent": {"450 nm": 54, "550 nm": 52, "633 nm": 55, "650 nm": 55}, "permittivity_at_633_nm": {"ε1": -0.12, "ε2": 22}, "dip_in_reflectance": {"wavelength_nm": 510, "reflectance_percent": 49}, "interband_ε2": {"0.5 eV": 74, "0.75 eV": 55, "1 eV": 43, "1.25 eV": 32, "1.5 eV": 27, "2 eV": 21, "3 eV": 13, "5 eV": 8.3}, "plasmonic_quality_−ε1/ε2_at_633_nm": 0.01, "colour_CIELAB": {"L*": 77, "a*": 4, "b*": -1, "C*": 4}, "sunlight_absorbed_by_an_opaque_piece_percent": 43, "daylight_through_a_10_nm_film_percent": 25, "width_of_hyperbolic_range_eV": 0.0, "absorption_of_a_small_sphere_in_water_um2_per_um3": {"400 to 700 nm": 15, "700 to 1350 nm": 4.8}, "mean_interband_ε2_from_800_to_2500_nm": 44}, "ground_state": {"method": "r²SCAN", "program": "dft", "energy_above_hull_meV_per_atom": 33, "magnetic_order": "none"}, "notes_on_the_results": {"notes": ["The free electrons' plasma energy is 1.55 eV (1.3 across c and 1.9 along c). The plasmon is given for light polarised along c, where the crystal conducts best. That polarisation's ε₁ first rises through zero at 0.15 eV, but with an ε₂ of 116 that is too damped to count as a plasmon. The lowest zero that is sharp, or has little loss, is the plasmon at 17.60 eV.", "Up to 8 eV, the mean ε₂ of the transitions between bands has local peaks of 12 at 4.8 eV and 8.3 at 6.2 eV. For light polarised along c, the ε₂ of the transitions between bands is already over 1 at 0.3 eV, the lowest energy that is looked at, so no onset is given. A clear window, in which it stays under 1 just above the plasmon, is looked for only where the plasmon lies under 5 eV.", "At 633 nm, by axis, ε is 0.62 + 23i across c and −1.6 + 18i along c.", "Between 0.5 and 5 eV, a small sphere of it in water absorbs with its most prominent peak at 4.48 eV, where its cross-section for each volume is 54 μm² per μm³ and ε is −0.76 + 7.5i for the polarisation that absorbs most. By 5 eV that cross-section has risen further, to 65. The sphere's plasmon needs ε₁ near −3.5 and a small ε₂.", "From 1.40 eV to 1.98 eV, ε₁ is negative for one polarisation and positive for another, and that is the widest of several such stretches. But to count as hyperbolic it has to be larger in size than ε₂ in both, and no such range is 0.05 eV wide. Within that stretch it comes nearest at 1.80 eV, where ε is 2.9 + 23i across c and −3.9 + 23i along c."]}, "run_times": {"this_property": ["r²SCAN single point with independent-particle optics (9 atoms, 432 k-points, 138 bands, k·p interpolation between the k-points): 85 s on 4 vCPUs (AMD EPYC)."]}}